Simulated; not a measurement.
{"formula": "MnGeO2Br", "space_group": "P2_1/m", "property": "relaxed structure and formation energy", "method": {"name": "r²SCAN+U+rVV10 (U = 1.7 eV on Mn)", "program": "dft", "known_error": "On oxides and halides with a U in our tests, it missed measured formation enthalpies by 0.03 eV per atom and volumes by 2% on average. Its competing phases and elements may have used any of our builds. Put on one zero, their energies agreed within 0.13 meV per atom in nine of ten, but about one magnetic run in fifty ended in another state."}, "notes": ["A learned potential took the relaxation's first steps, and DFT finished it. No distortion of lower symmetry was looked for, except any that an order of spins or orbitals brings, so the crystal may be unstable against one.", "The hull is built from a list of measured and predicted phases of these elements, in the same method. Most of those were relaxed by a learned potential and then loosely by DFT, which in a few left the potential's cell as it was.", "The energies of the metals with a U, and of O₂, F₂ and Cl₂, each have a shift that is fitted to measured formation enthalpies.", "A label such as O1 counts that element's sites, in the structure's order.", "Our list of phases has no other structure of this formula, so none was compared.", "Its gap is called direct or indirect in the zone of the magnetic cell, which is twice as large as the crystal's primitive cell and folds its bands.", "In our tests on oxides, the gap in r²SCAN with a U missed measured ones by 0.5 eV on average, and was about as often too wide as too narrow.", "r²SCAN+U+rVV10 can choose the wrong magnetic order, or give one to a crystal that really has none."], "values": {"formation_energy_eV_per_atom": -1.388, "energy_above_hull_meV_per_atom": 283, "band_gap_eV": 0.99, "gap_is_direct": false, "least_direct_gap_eV": 1.13, "density_g_per_cm3": 4.79, "volume_Å3_per_atom": 16.59, "magnetic_order": "antiferromagnetic", "kind_of_order_is_decided_in_this_method": true, "net_moment_μB_per_formula_unit": 0.0, "dimensions_of_bonding": 3, "is_polar": false, "nearest_neighbours_Å": {"Ge–O": 1.82, "Mn–O": 2.12, "Mn–Br": 2.61}, "neighbours": {"Mn": "4 O (2 at 2.12, 1 at 2.21 and 1 at 2.32 Å), 3 Br (1 at 2.61 and 2 at 3.21 Å) and 2 Ge at 3.17 Å", "Ge": "4 O (1 at 1.82, 1 at 1.91 and 2 at 2.02 Å) and 1 Br at 2.90 Å", "O1": "1 Ge at 1.82 Å and 3 Mn (2 at 2.12 and 1 at 2.21 Å)", "O2": "3 Ge (1 at 1.91 and 2 at 2.02 Å) and 1 Mn at 2.32 Å", "Br": "3 Mn (1 at 2.61 and 2 at 3.21 Å) and 1 Ge at 2.90 Å"}, "shortest_distances_of_other_pairs_Å": {"Ge–Ge": 3.08, "Mn–Mn": 3.28}, "lowest_mixture_of_other_formulas": [{"formula": "MnGeO3", "space_group": "R-3", "share_of_atoms": 0.5, "formation_energy_eV_per_atom": -2.005, "structure_is_from": "the Materials Project"}, {"formula": "MnBr2", "space_group": "P-3m1", "share_of_atoms": 0.3, "formation_energy_eV_per_atom": -1.259, "structure_is_from": "the Materials Project"}, {"formula": "GeO2", "space_group": "P4_2/mnm", "share_of_atoms": 0.15, "formation_energy_eV_per_atom": -1.938, "structure_is_from": "the Materials Project"}, {"formula": "Ge", "share_of_atoms": 0.05}], "energy_above_that_mixture_meV_per_atom": 283}, "structure": {"cell": {"a": 6.354, "b": 3.872, "c": 6.961, "beta": 104.4}, "sites": [["Mn", "2e", 0.1692, 0.25, 0.4203], ["Ge", "2e", 0.125, 0.25, 0.8964], ["O", "2e", 0.9697, 0.25, 0.6383], ["O", "2e", 0.9641, 0.25, 0.0938], ["Br", "2e", 0.5003, 0.25, 0.7292]], "relaxed_in": "r²SCAN+U+rVV10 (U = 1.7 eV on Mn)", "before_relaxation": {"source": "a calculated one from the Alexandria database", "space_group": "P2_1/m", "cell": {"a": 6.624, "b": 4.001, "c": 7.034, "beta": 104}, "sites": [["Mn", "2e", 0.1596, 0.25, 0.4203], ["Ge", "2e", 0.1194, 0.25, 0.8926], ["O", "2e", 0.9582, 0.25, 0.6368], ["O", "2e", 0.967, 0.25, 0.095], ["Br", "2e", 0.4778, 0.25, 0.7254]]}}, "notes_on_the_results": {"notes": ["Through its 4 O and 3 Br, Mn shares edges with 6 Mn and 3 Ge, and corners with 3 Ge. Through its 4 O and 1 Br, Ge shares edges with 3 Mn and 2 Ge, and corners with 3 Mn and 2 Ge (Ge–O–Ge 146°).", "The strongest bonds, judged by their lengths, form layers, but the longer bonds between those, of which the shortest is Mn–Br at 3.21 Å, add up to enough for the network to count as three-dimensional. They wouldn't if all were about 0.1 Å longer, so calling it three-dimensional says little about how firmly the layers hold.", "The formation energy is relative to Mn's fitted energy, diamond Ge, O₂'s fitted energy and solid Br₂.", "The relaxed crystal is itself among the listed phases, one from Alexandria.", "Occupations of the d shells' natural orbitals, out of 1 for each spin, with U = 1.7 eV on Mn: Mn, majority 1.00 × 2, 0.99 × 3 and minority 0.08, 0.07, 0.05, 0.03 × 2."]}, "run_times": {"relaxation_and_ground_state": ["The learned potential PET-OMat, first guess at the structure, which DFT may not use (10 atoms): 9 s on 4 vCPUs (AMD EPYC).", "r²SCAN+U+rVV10 single point, 2 runs (10 atoms, 54 k-points, spin-polarised): 16 to 45 s each on 4 vCPUs (Intel Xeon).", "r²SCAN+U+rVV10 single point, 16 runs (spin-polarised, light settings): from 7 s (10 atoms, 120 k-points) to 74 s (20 atoms, 60 k-points) on 16 vCPUs, summing to 5.7 min.", "r²SCAN+U+rVV10 search for the lowest filling of the orbitals (10 atoms, 18 k-points, spin-polarised, light settings): 40 s on 4 vCPUs (Intel Xeon).", "r²SCAN+U+rVV10 relaxation, 4 runs (spin-polarised): from 9 s (20 atoms, 120 k-points, 2 steps) to 56 s (20 atoms, 60 k-points, 9 steps) on 16 vCPUs, summing to 2.3 min.", "r²SCAN+U+rVV10 single point with band energies, 3 runs (20 atoms, 120 k-points, spin-polarised): from 26 s (bands at 15 k-points) to 42 s (bands at 90 k-points) on 16 vCPUs (Intel Xeon), summing to 1.7 min.", "Together these used 2.7 vCPU-hours."]}}